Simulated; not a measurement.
{"formula": "VW4Mo2", "space_group": "P-1", "property": "plasma frequency and Fermi velocity", "method": {"name": "r²SCAN", "program": "The DFT code and BoltzTraP2 26.3.1", "known_error": "In our tests on 28 metals, its plasma frequencies missed the measured ones by 13% in the median and were mostly too high, most of all in the magnets Fe and FeSn, at 1.7 and 2.6 times the measured."}, "notes": ["BoltzTraP2 interpolated the bands from 8665 irreducible k-points. The sums over the Fermi surface are at 300 K, without spin–orbit coupling. The plasma frequency is Drude's, unscreened. All electrons are taken to have one mean free path λ, which isn't calculated. Correlations that make electrons heavier are left out."], "structure": {"cell": {"a": 2.725, "b": 6.831, "c": 6.834, "alpha": 118.24, "beta": 97.66, "gamma": 97.63}, "sites": [["V", "1a", 0, 0, 0], ["W", "2i", 0.1455, 0.858, 0.5747], ["W", "2i", 0.4321, 0.5745, 0.7168], ["Mo", "2i", 0.2839, 0.717, 0.1421]], "relaxed_in": "r²SCAN", "starting_structure": "a calculated one from the Alexandria database"}, "values": {"plasma_frequency_eV": 6.65, "rms_fermi_velocity_1e5_m_per_s": 8.06, "resistivity_times_mean_free_path_1e-16_ohm_m2": 9.55, "lowest_plasma_frequency_eV": 6.45, "highest_plasma_frequency_eV": 6.94, "resistivity_times_mean_free_path_along_best_axis_1e-16_ohm_m2": 8.61, "resistivity_times_mean_free_path_along_worst_axis_1e-16_ohm_m2": 10.3}, "ground_state": {"method": "r²SCAN", "program": "dft", "energy_above_hull_meV_per_atom": 14, "magnetic_order": "none"}, "notes_on_the_results": {"notes": ["The plasma frequency is 6.94 eV at 6° from a, 6.54 at 11° from the normal to the ac plane and 6.45 at 16° from c, with a root mean square of 6.65. On their own k-mesh, these sums have 0.40 states per eV and atom at the Fermi level.", "The resistivity times λ is 8.61 × 10⁻¹⁶ Ω m² at 4° from a, 9.89 at 10° from b and 10.3 at 9° from the normal to the ab plane, with a harmonic mean of 9.55."]}, "run_times": {"this_property": ["r²SCAN single point with band energies, 13 runs (7 atoms, 480 k-points): from 10 s (bands at 417 k-points) to 24 s (bands at 1,444 k-points) on 16 vCPUs (AMD EPYC), summing to 3.7 min.", "BoltzTraP2, band interpolation and Boltzmann transport, 3 runs (7 atoms, 8 bands): from 16 s (417 irreducible k-points) to 54 s (2,965 irreducible k-points) on 4 vCPUs (AMD EPYC), summing to 89 s.", "BoltzTraP2, band interpolation and Boltzmann transport (7 atoms, 8 bands, 8,665 irreducible k-points): 5.5 min on 32 vCPUs (AMD EPYC).", "Together these used 4.0 vCPU-hours."]}}